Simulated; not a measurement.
{"material": "amorphous SiO₂/largely crystalline HfO₂ with an oxide layer of 75% Y and 25% Ge", "family": "dipole layers between amorphous silica and largely crystalline hafnia", "design": {"dopant": "Y", "codopant": "Ge", "share": 25}, "added_cations_1e14_per_cm2": {"Ge": 1.81, "Y": 5.44}, "method": "Learned potentials made this structure. NEP89 quenched the two films, and PET-MAD relaxed them, and then, with every mass set to 25 u, melted the middle of the stack at 5000 K, held it at 3200 K for 4.5 ps, cooled it to 1400 K in 9 ps and then to 100 K, and relaxed it. r²SCAN at 500 eV (PAW, Γ point, dipole correction) then relaxed it for up to 12 steps, towards 0.12 eV/Å. Atoms tagged 0 stayed where the potentials put them, and those tagged 2 moved as one body. The undoped stacks' and crystalline oxides' values were calculated beforehand in the DFT code, with the same PAW files. A threshold shift is the vacuum step of a blank, which is the same stack with a layer of HfO₂, less this stack's.", "check_against_measurements": "This method missed its check: for six elements, differences between mean shifts were 0.32 V off, where 0.25 was allowed and predicting no change gives 0.44. That supports a large change's direction, and not its size. The other quantities are unchecked. No measured shift was compared for Ge. Measured with Y alone, in other stacks: −0.14 V for 0.1 nm of its oxide, and −0.22 V for 0.7 nm (Zheng et al., IEEE Transactions on Electron Devices, 2022).", "limits": "There is no silicon channel, gate metal or fixed charge, and the layer was put at the interface by hand. The potentials have no explicit long-range electrostatics. PET-MAD's energies favour large dipoles more than r²SCAN's do, so it probably exaggerates differences between layers. The slab's free faces can set its gap. The melt's height is fixed by an assumed volume for each oxide, which the added thickness mostly repeats.", "note": "This is one small glass. Its step scatters from glass to glass by 0.6 to 1.2 V, depending on the layer, so only the mean of many is a prediction. A state's shares are as the DFT code divides it among the atoms, and another division would give other shares.", "zero_of_the_shifts": "The blank only adds HfO₂ to HfO₂, which should shift nothing, yet its vacuum step lies 0.26 ± 0.05 V from that of the stack with no layer, for an unknown cause. So the zero of these shifts is unsure by about that much, and those from the blank were mostly more negative than the measured ones.", "threshold_shift_of_all_cells_V": {"mean": -0.322, "standard_error": 0.075, "cells": 128, "mean_from_the_stack_with_no_layer": -0.057}, "r2SCAN": {"vacuum_step_hafnia_less_silica_eV": -1.179, "slab_gap_eV": 3.754, "highest_filled_state_shares": {"O": 0.96, "Si": 0.02, "Hf": 0.01, "Ge": 0.0, "Y": 0.02}, "lowest_empty_state_shares": {"O": 0.4, "Si": 0.0, "Hf": 0.6, "Ge": 0.0, "Y": 0.0}, "threshold_shift_V": -0.446, "largest_force_left_eV_per_angstrom": 0.111, "dopants": {"Ge": {"effective_coordination_number": 4.45, "oxygen_bond_angstrom": 1.787, "share_of_its_oxygens_on_Si": 0.22, "share_of_its_oxygens_on_Hf": 0.78}, "Y": {"effective_coordination_number": 5.31, "oxygen_bond_angstrom": 2.273, "share_of_its_oxygens_on_Si": 0.27, "share_of_its_oxygens_on_Hf": 0.73}}, "Si_O_Si_bridges": 42, "oxygens_on_one_Si": 11, "O_O_bonds": 0}, "structure_from_the_learned_potentials": {"cell_angstrom": [10.5, 10.5, 29.0], "elements": "O Si O O O O O O O O O O O Si Si Si O O Si Si O O O O Si Si O Si Si O Si O Si O O O O Si O Si Si O O O Si O O O O O Si O O O O O O O Si O Si O Si O O Si Si Si Si O O O O Hf O O O Hf O O O Hf O O Hf O O Hf Hf O O Hf O O O O Hf O O O O Hf Hf O Hf O Hf Hf O Hf O O O Hf O O Hf O O Hf O O O Hf Hf O Hf O O O O Hf Hf O O Hf O O O O O Hf O O O Ge O O O O Y O Ge Y O Y O O Y O Y O O O Y", "tags": "100110001110111100110010000011100110110001111101011010011110000111001100121121222111221122211111122121222221211212221121221121112212211221112221111111111111111111111", "positions_angstrom": [[6.78, 0.99, 12.29], [8.002, 7.991, 5.95], [7.133, 3.147, 7.321], [7.823, 6.664, 9.439], [0.633, 4.432, 9.381], [8.863, 3.274, 5.413], [6.727, 7.056, 5.563], [1.797, 2.548, 8.4], [0.352, 6.536, 13.157], [4.692, 4.811, 12.537], [1.55, 6.359, 10.66], [3.029, 1.208, 6.486], [9.773, 0.087, 11.666], [6.052, 1.348, 10.902], [10.479, 3.178, 14.466], [4.282, 6.112, 13.467], [7.755, 9.486, 5.288], [6.931, 1.698, 5.064], [4.676, 4.232, 11.025], [2.493, 9.727, 11.659], [6.109, 5.636, 7.696], [7.339, 0.576, 7.424], [0.209, 1.937, 13.263], [2.779, 5.827, 8.302], [5.842, 5.8, 6.109], [6.678, 1.872, 8.191], [9.803, 2.257, 7.869], [6.895, 0.259, 5.866], [4.624, 9.244, 9.527], [2.957, 6.839, 12.805], [1.514, 6.958, 12.14], [10.271, 7.116, 8.081], [10.006, 3.238, 6.55], [1.093, 8.619, 11.672], [5.06, 2.642, 11.082], [5.298, 10.439, 5.868], [5.682, 5.201, 10.171], [6.828, 0.607, 13.887], [10.113, 4.796, 6.996], [2.876, 5.554, 6.702], [8.895, 7.682, 8.74], [7.086, 1.883, 9.745], [5.734, 1.546, 14.713], [5.423, 10.45, 10.302], [9.88, 9.042, 11.31], [1.773, 0.66, 11.421], [8.03, 8.326, 7.535], [3.176, 4.322, 10.4], [1.516, 6.285, 6.117], [9.196, 4.39, 18.219], [0.319, 1.316, 11.766], [4.183, 9.732, 8.034], [3.327, 9.728, 12.978], [0.881, 2.665, 5.901], [4.234, 6.1, 5.978], [9.484, 8.769, 9.787], [5.463, 7.166, 13.633], [3.247, 9.083, 10.38], [2.046, 5.209, 9.642], [3.01, 3.944, 6.508], [10.464, 6.344, 6.657], [6.355, 4.455, 5.294], [4.367, 0.51, 7.072], [1.347, 3.977, 14.565], [10.467, 2.269, 10.516], [6.224, 6.362, 9.171], [2.219, 2.569, 6.82], [7.271, 3.165, 5.708], [0.354, 2.848, 9.076], [5.407, 7.797, 9.385], [9.401, 7.14, 5.651], [5.075, 1.674, 7.974], [7.474, 9.834, 19.448], [9.144, 9.999, 23.508], [5.855, 1.632, 18.176], [2.5, 6.772, 17.994], [5.644, 8.535, 22.115], [9.171, 5.825, 19.808], [2.144, 0.758, 21.928], [2.145, 3.283, 22.116], [7.395, 0.792, 23.884], [6.367, 7.754, 15.341], [1.94, 4.269, 18.219], [0.422, 7.075, 20.072], [7.394, 7.416, 22.404], [3.893, 6.043, 23.876], [9.912, 10.021, 16.843], [3.75, 3.116, 18.515], [2.145, 10.0, 23.509], [3.896, 8.851, 23.936], [9.142, 0.752, 21.925], [5.686, 0.597, 19.84], [7.382, 1.875, 20.319], [2.227, 9.398, 18.127], [3.985, 1.788, 20.217], [8.812, 7.206, 18.236], [0.303, 0.302, 15.259], [3.895, 0.793, 23.879], [2.145, 8.533, 22.117], [4.22, 9.78, 19.524], [5.645, 6.009, 21.923], [2.1, 5.768, 19.778], [3.894, 2.168, 22.409], [9.144, 3.278, 22.12], [5.645, 4.752, 23.505], [7.391, 3.602, 23.934], [3.893, 7.419, 22.406], [0.32, 3.082, 18.71], [7.393, 8.85, 23.931], [3.872, 8.221, 18.179], [7.149, 9.012, 16.986], [0.396, 3.6, 23.934], [8.429, 7.3, 14.868], [5.645, 10.001, 23.508], [9.146, 8.53, 22.116], [0.392, 6.041, 23.884], [7.356, 3.22, 18.601], [3.837, 7.123, 20.223], [9.148, 6.002, 21.923], [2.181, 0.234, 19.648], [2.139, 6.007, 21.926], [3.895, 3.602, 23.934], [5.591, 4.268, 18.32], [9.215, 0.463, 19.91], [0.394, 7.413, 22.41], [5.772, 7.261, 18.429], [5.568, 5.741, 19.825], [0.293, 9.842, 19.714], [0.395, 8.849, 23.936], [7.394, 6.044, 23.876], [3.795, 4.588, 19.985], [2.144, 4.751, 23.507], [7.393, 2.165, 22.41], [7.397, 4.727, 20.031], [0.349, 4.542, 20.121], [0.395, 2.164, 22.408], [5.644, 3.285, 22.114], [10.324, 2.226, 15.822], [3.762, 3.349, 16.574], [2.039, 1.773, 18.439], [5.647, 0.759, 21.927], [9.145, 4.75, 23.508], [0.392, 0.79, 23.88], [6.624, 5.851, 15.964], [7.457, 3.11, 16.601], [7.342, 8.185, 18.595], [0.29, 6.38, 16.411], [9.196, 4.116, 14.337], [2.163, 0.309, 15.555], [0.193, 9.084, 14.231], [2.171, 5.153, 16.092], [0.291, 1.87, 20.325], [9.701, 7.747, 13.816], [0.384, 8.149, 17.768], [7.421, 7.253, 20.294], [7.945, 0.734, 16.647], [6.261, 9.618, 14.262], [9.076, 1.761, 18.378], [4.082, 10.277, 14.891], [8.962, 8.147, 12.248], [5.594, 3.836, 15.646], [8.31, 0.69, 14.536], [3.975, 5.473, 14.909], [4.518, 8.506, 16.259], [8.806, 5.344, 16.068]]}, "structure_after_r2SCAN": {"cell_angstrom": [10.5, 10.5, 29.0], "elements": "O Si O O O O O O O O O O O Si Si Si O O Si Si O O O O Si Si O Si Si O Si O Si O O O O Si O Si Si O O O Si O O O O O Si O O O O O O O Si O Si O Si O O Si Si Si Si O O O O Hf O O O Hf O O O Hf O O Hf O O Hf Hf O O Hf O O O O Hf O O O O Hf Hf O Hf O Hf Hf O Hf O O O Hf O O Hf O O Hf O O O Hf Hf O Hf O O O O Hf Hf O O Hf O O O O O Hf O O O Ge O O O O Y O Ge Y O Y O O Y O Y O O O Y", "tags": "100110001110111100110010000011100110110001111101011010011110000111001100121121222111221122211111122121222221211212221121221121112212211221112221111111111111111111111", "positions_angstrom": [[6.792, 0.922, 12.211], [8.002, 7.991, 5.95], [7.133, 3.147, 7.321], [7.822, 6.659, 9.438], [0.612, 4.42, 9.368], [8.863, 3.274, 5.413], [6.727, 7.056, 5.563], [1.797, 2.548, 8.4], [0.253, 6.479, 13.062], [4.631, 4.724, 12.532], [1.487, 6.381, 10.575], [3.029, 1.208, 6.486], [9.739, 0.063, 11.629], [6.03, 1.32, 10.86], [10.517, 3.144, 14.325], [4.183, 6.07, 13.378], [7.755, 9.486, 5.288], [6.931, 1.698, 5.064], [4.646, 4.199, 10.998], [2.472, 9.669, 11.634], [6.109, 5.636, 7.696], [7.339, 0.576, 7.424], [0.168, 1.794, 13.264], [2.779, 5.827, 8.302], [5.842, 5.8, 6.109], [6.678, 1.872, 8.191], [9.803, 2.257, 7.869], [6.895, 0.259, 5.866], [4.608, 9.213, 9.515], [2.86, 6.773, 12.721], [1.423, 6.917, 12.072], [10.271, 7.116, 8.081], [10.006, 3.238, 6.55], [1.05, 8.597, 11.667], [5.037, 2.611, 11.046], [5.298, 10.439, 5.868], [5.661, 5.184, 10.171], [6.793, 0.575, 13.8], [10.113, 4.796, 6.996], [2.876, 5.554, 6.702], [8.895, 7.682, 8.74], [7.086, 1.873, 9.737], [5.625, 1.496, 14.521], [5.4, 10.428, 10.272], [9.846, 9.021, 11.289], [1.76, 0.603, 11.387], [8.03, 8.326, 7.535], [3.144, 4.316, 10.387], [1.516, 6.285, 6.117], [9.012, 4.151, 17.934], [0.312, 1.257, 11.736], [4.183, 9.732, 8.034], [3.319, 9.66, 12.941], [0.881, 2.665, 5.901], [4.234, 6.1, 5.978], [9.482, 8.789, 9.755], [5.346, 7.154, 13.421], [3.224, 9.036, 10.352], [2.023, 5.2, 9.619], [3.01, 3.944, 6.508], [10.464, 6.344, 6.657], [6.355, 4.455, 5.294], [4.367, 0.51, 7.072], [1.365, 3.958, 14.146], [10.491, 2.252, 10.518], [6.222, 6.347, 9.176], [2.219, 2.569, 6.82], [7.271, 3.165, 5.708], [0.351, 2.837, 9.073], [5.399, 7.777, 9.371], [9.401, 7.14, 5.651], [5.075, 1.674, 7.974], [7.309, 9.554, 19.21], [8.959, 9.702, 23.21], [5.804, 1.233, 17.812], [2.296, 6.547, 17.729], [5.459, 8.239, 21.817], [9.016, 5.527, 19.527], [1.959, 0.462, 21.63], [1.96, 2.987, 21.818], [7.21, 0.496, 23.586], [6.207, 7.599, 15.175], [1.762, 4.029, 17.9], [0.235, 6.806, 19.809], [7.208, 7.12, 22.106], [3.708, 5.747, 23.578], [9.713, 9.915, 16.748], [3.502, 2.879, 18.208], [1.96, 9.704, 23.211], [3.71, 8.554, 23.638], [8.957, 0.456, 21.627], [5.52, 0.329, 19.55], [7.18, 1.61, 20.028], [2.045, 9.166, 17.866], [3.839, 1.543, 19.886], [8.647, 6.924, 17.976], [0.103, 0.281, 15.186], [3.71, 0.496, 23.582], [1.96, 8.237, 21.819], [4.029, 9.522, 19.297], [5.46, 5.713, 21.625], [1.894, 5.497, 19.49], [3.709, 1.872, 22.111], [8.959, 2.982, 21.822], [5.459, 4.456, 23.207], [7.206, 3.306, 23.637], [3.708, 7.123, 22.108], [0.128, 2.796, 18.283], [7.208, 8.554, 23.633], [3.679, 7.985, 17.961], [7.008, 8.714, 16.818], [0.211, 3.303, 23.637], [8.267, 7.159, 14.7], [5.46, 9.705, 23.21], [8.961, 8.233, 21.819], [0.207, 5.744, 23.587], [7.195, 2.973, 18.297], [3.649, 6.851, 19.939], [8.963, 5.706, 21.626], [1.988, -0.009, 19.386], [1.954, 5.711, 21.628], [3.71, 3.306, 23.636], [5.373, 3.956, 18.049], [9.067, 0.21, 19.608], [0.209, 7.117, 22.112], [5.583, 6.99, 18.186], [5.359, 5.437, 19.543], [0.132, 9.564, 19.489], [0.21, 8.553, 23.638], [7.209, 5.747, 23.578], [3.582, 4.322, 19.707], [1.959, 4.455, 23.21], [7.208, 1.869, 22.112], [7.208, 4.468, 19.726], [0.177, 4.255, 19.774], [0.21, 1.868, 22.111], [5.459, 2.988, 21.816], [10.499, 2.361, 15.824], [3.588, 3.081, 16.266], [1.862, 1.504, 18.138], [5.462, 0.462, 21.629], [8.959, 4.454, 23.21], [0.207, 0.494, 23.582], [6.472, 5.696, 15.731], [7.283, 2.99, 16.323], [7.174, 7.879, 18.402], [0.119, 6.215, 16.113], [9.177, 3.974, 14.156], [1.974, 0.213, 15.387], [0.039, 9.002, 14.243], [2.006, 5.014, 15.856], [0.105, 1.608, 19.982], [9.599, 7.65, 13.757], [0.201, 7.941, 17.515], [7.246, 6.966, 20.027], [7.6, 0.349, 16.522], [6.281, 9.599, 14.303], [8.841, 1.53, 18.08], [3.959, 10.293, 14.863], [8.903, 8.122, 12.185], [5.43, 3.701, 15.415], [8.269, 0.711, 14.48], [3.872, 5.505, 14.848], [4.378, 8.416, 16.092], [8.623, 5.155, 15.858]]}, "run_times": ["melt and quench of 2 cells with the learned potential PET-MAD, 64 runs (165 atoms): 2,286 to 6,324 s each on 4 vCPUs (AMD EPYC, Intel Xeon).", "r²SCAN relaxation, 128 runs (165 atoms): 93 to 1,275 s each on 16 vCPUs (AMD EPYC, Intel Xeon).", "HSE06 single point, 4 runs (165 atoms): 415 to 929 s each on 16 vCPUs (AMD EPYC, Intel Xeon)."]}